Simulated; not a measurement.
{"material": "amorphous SiO₂/largely crystalline HfO₂ with an oxide layer of 75% Nb and 25% Ca", "family": "dipole layers between amorphous silica and largely crystalline hafnia", "design": {"dopant": "Ca", "codopant": "Nb", "share": 75}, "added_cations_1e14_per_cm2": {"Ca": 1.81, "Nb": 5.44}, "method": "Learned potentials made this structure. NEP89 quenched the two films, and PET-MAD relaxed them, and then, with every mass set to 25 u, melted the middle of the stack at 5000 K, held it at 3200 K for 4.5 ps, cooled it to 1400 K in 9 ps and then to 100 K, and relaxed it. r²SCAN at 500 eV (PAW, Γ point, dipole correction) then relaxed it for up to 12 steps, towards 0.12 eV/Å. Atoms tagged 0 stayed where the potentials put them, and those tagged 2 moved as one body. The undoped stacks' and crystalline oxides' values were calculated beforehand in the DFT code, with the same PAW files. A threshold shift is the vacuum step of a blank, which is the same stack with a layer of HfO₂, less this stack's.", "check_against_measurements": "This method missed its check: for six elements, differences between mean shifts were 0.32 V off, where 0.25 was allowed and predicting no change gives 0.44. That supports a large change's direction, and not its size. The other quantities are unchecked. No measured shift was compared for Ca. No measured shift was compared for Nb.", "limits": "There is no silicon channel, gate metal or fixed charge, and the layer was put at the interface by hand. The potentials have no explicit long-range electrostatics. PET-MAD's energies favour large dipoles more than r²SCAN's do, so it probably exaggerates differences between layers. The slab's free faces can set its gap. The melt's height is fixed by an assumed volume for each oxide, which the added thickness mostly repeats.", "note": "This is one small glass. Its step scatters from glass to glass by 0.6 to 1.2 V, depending on the layer, so only the mean of many is a prediction. A state's shares are as the DFT code divides it among the atoms, and another division would give other shares.", "zero_of_the_shifts": "The blank only adds HfO₂ to HfO₂, which should shift nothing, yet its vacuum step lies 0.26 ± 0.05 V from that of the stack with no layer, for an unknown cause. So the zero of these shifts is unsure by about that much, and those from the blank were mostly more negative than the measured ones.", "threshold_shift_of_all_cells_V": {"mean": -0.289, "standard_error": 0.073, "cells": 126, "mean_from_the_stack_with_no_layer": -0.029}, "r2SCAN": {"vacuum_step_hafnia_less_silica_eV": -3.219, "slab_gap_eV": 0.739, "highest_filled_state_shares": {"O": 0.94, "Si": 0.04, "Hf": 0.0, "Nb": 0.0, "Ca": 0.02}, "lowest_empty_state_shares": {"O": 0.31, "Si": 0.0, "Hf": 0.03, "Nb": 0.65, "Ca": 0.0}, "threshold_shift_V": 1.364, "largest_force_left_eV_per_angstrom": 0.101, "dopants": {"Ca": {"effective_coordination_number": 3.61, "oxygen_bond_angstrom": 2.2, "share_of_its_oxygens_on_Si": 0.89, "share_of_its_oxygens_on_Hf": 0.22}, "Nb": {"effective_coordination_number": 4.88, "oxygen_bond_angstrom": 1.936, "share_of_its_oxygens_on_Si": 0.25, "share_of_its_oxygens_on_Hf": 0.58}}, "Si_O_Si_bridges": 41, "oxygens_on_one_Si": 15, "O_O_bonds": 0}, "structure_from_the_learned_potentials": {"cell_angstrom": [10.5, 10.5, 29.0], "elements": "O O O O O O O O O O Si O O Si O Si O Si Si Si O O Si O Si Si O O O O O O O O O Si Si Si Si O O O O Si Si Si Si O O O O O O Si O Si Si Si O Si Si O O O Si O O O O O O O Hf O O Hf O O O Hf Hf O Hf O Hf Hf Hf Hf O Hf O O Hf O O O Hf Hf Hf O O O O O O O O O O O O Hf Hf O Hf Hf O O O Hf O O Hf O O O O O Hf O O O O O O Hf O O Hf O O O O Hf Nb O O O O O O O Nb O O Nb Ca O Nb Nb O O O O Ca O Nb O O", "tags": "0000001010011001100101110011100000010111111100110101001010111010101111111112112222111122112121221122222111122212112212111111212121221221221122221111111111111111111111111", "positions_angstrom": [[5.554, 1.892, 6.01], [6.562, 4.452, 5.502], [10.26, 9.547, 7.447], [0.335, 1.472, 8.566], [4.855, 10.169, 7.374], [3.696, 0.195, 5.034], [7.311, 3.592, 12.062], [0.95, 10.071, 5.12], [1.073, 8.2, 11.738], [6.982, 8.707, 7.475], [5.445, 3.518, 6.304], [2.291, 10.447, 12.116], [6.46, 1.631, 10.348], [2.313, 3.588, 5.938], [0.058, 5.784, 7.713], [3.505, 7.378, 9.444], [1.375, 4.919, 15.01], [0.138, 5.9, 6.098], [1.889, 1.726, 8.169], [3.619, 0.187, 13.066], [4.656, 7.613, 8.279], [2.119, 6.894, 8.749], [4.762, 3.037, 18.826], [6.444, 5.659, 9.871], [2.177, 0.62, 5.494], [10.296, 10.442, 8.776], [7.917, 3.585, 9.349], [1.467, 2.813, 11.671], [8.952, 1.929, 11.078], [8.821, 9.131, 5.416], [3.919, 3.954, 5.846], [5.776, 3.847, 7.894], [0.394, 7.495, 5.748], [2.238, 0.575, 7.102], [6.264, 9.827, 5.234], [5.985, 0.21, 10.899], [7.304, 8.705, 5.862], [2.413, 3.275, 10.5], [0.952, 5.794, 9.082], [10.452, 6.318, 10.287], [8.937, 10.27, 9.643], [3.867, 6.408, 10.63], [3.199, 8.823, 10.185], [4.037, 5.273, 11.789], [7.601, 5.665, 5.944], [6.919, 4.729, 8.698], [8.819, 0.356, 11.153], [4.862, 0.343, 12.054], [7.612, 5.646, 7.566], [2.653, 5.306, 12.673], [9.173, 5.46, 5.497], [9.695, 10.401, 12.44], [2.057, 3.175, 7.485], [10.387, 9.056, 5.904], [0.915, 9.916, 9.827], [5.102, 0.3, 5.89], [1.734, 5.929, 13.78], [5.566, 8.991, 8.24], [1.632, 4.455, 9.636], [1.887, 9.345, 10.946], [7.589, 2.81, 10.736], [7.103, 7.134, 5.407], [3.835, 9.329, 13.941], [1.957, 2.213, 5.071], [10.452, 7.035, 11.726], [1.336, 4.87, 5.588], [5.77, 9.601, 9.75], [0.296, 6.185, 13.059], [1.613, 2.64, 16.526], [8.894, 7.518, 12.03], [2.736, 1.949, 9.527], [7.374, 10.176, 11.723], [6.425, 9.489, 16.036], [8.247, 1.533, 20.315], [10.075, 1.763, 18.489], [1.315, 7.132, 22.434], [7.262, 0.559, 14.897], [6.385, 9.137, 18.141], [8.315, 5.766, 23.91], [10.066, 4.467, 23.539], [4.818, 1.882, 22.437], [4.818, 5.763, 23.906], [10.058, 5.479, 19.817], [6.858, 8.484, 14.403], [3.037, 0.088, 19.816], [8.21, 7.966, 18.525], [6.564, 9.715, 23.536], [6.568, 4.47, 23.537], [1.369, 1.584, 20.26], [6.586, 0.126, 19.716], [6.564, 8.243, 22.144], [0.03, 4.278, 17.838], [1.314, 1.881, 22.438], [8.353, 9.512, 19.842], [1.314, 8.572, 23.959], [8.313, 0.514, 23.914], [4.738, 7.936, 18.625], [10.12, 0.221, 19.85], [10.063, 9.717, 23.537], [3.066, 2.992, 22.153], [10.066, 2.993, 22.151], [8.312, 8.572, 23.956], [4.819, 3.323, 23.963], [4.801, 4.25, 20.151], [4.826, 9.55, 20.049], [3.068, 9.114, 18.317], [4.832, 6.776, 20.307], [4.812, 0.513, 23.909], [10.066, 8.242, 22.147], [3.065, 8.244, 22.147], [1.877, 10.179, 15.778], [8.315, 7.131, 22.432], [3.012, 5.299, 19.924], [1.194, 4.213, 19.971], [4.814, 7.131, 22.432], [3.066, 4.467, 23.539], [1.324, 9.494, 20.185], [1.316, 5.762, 23.907], [8.399, 4.294, 19.79], [6.565, 5.348, 19.871], [9.926, 8.721, 14.504], [6.303, 3.648, 18.503], [1.376, 7.998, 18.706], [1.303, 6.741, 20.332], [8.316, 3.324, 23.964], [1.281, 7.955, 16.58], [10.063, 5.714, 21.951], [5.227, 5.604, 12.748], [8.316, 1.88, 22.439], [4.812, 1.656, 19.831], [1.315, 3.32, 23.966], [3.058, 0.465, 21.952], [2.51, 1.1, 18.131], [3.065, 5.716, 21.953], [10.061, 0.464, 21.954], [8.384, 8.956, 13.277], [4.815, 8.571, 23.96], [6.562, 0.465, 21.953], [8.146, 2.657, 18.562], [10.431, 9.52, 18.162], [1.312, 0.512, 23.911], [6.567, 5.715, 21.949], [6.568, 2.994, 22.15], [3.064, 9.718, 23.537], [10.452, 9.28, 16.183], [10.013, 6.943, 18.43], [9.95, 0.684, 15.819], [4.513, 2.411, 17.161], [2.469, 7.213, 14.482], [3.86, 3.846, 10.993], [8.445, 8.887, 16.664], [3.154, 3.599, 18.681], [1.32, 2.76, 18.49], [4.514, 10.462, 16.176], [8.288, 6.777, 20.32], [3.253, 1.387, 16.241], [0.824, 1.596, 13.136], [9.254, 5.676, 15.716], [8.624, 1.788, 15.274], [10.304, 4.34, 15.87], [9.759, 2.968, 14.342], [6.588, 6.661, 18.354], [3.034, 6.596, 18.415], [3.246, 1.375, 14.155], [7.151, 5.725, 11.89], [8.446, 3.1, 16.564], [3.122, 8.611, 15.544], [7.067, 1.08, 18.029], [4.711, 7.986, 16.412]]}, "structure_after_r2SCAN": {"cell_angstrom": [10.5, 10.5, 29.0], "elements": "O O O O O O O O O O Si O O Si O Si O Si Si Si O O Si O Si Si O O O O O O O O O Si Si Si Si O O O O Si Si Si Si O O O O O O Si O Si Si Si O Si Si O O O Si O O O O O O O Hf O O Hf O O O Hf Hf O Hf O Hf Hf Hf Hf O Hf O O Hf O O O Hf Hf Hf O O O O O O O O O O O O Hf Hf O Hf Hf O O O Hf O O Hf O O O O O Hf O O O O O O Hf O O Hf O O O O Hf Nb O O O O O O O Nb O O Nb Ca O Nb Nb O O O O Ca O Nb O O", "tags": "0000001010011001100101110011100000010111111100110101001010111010101111111112112222111122112121221122222111122212112212111111212121221221221122221111111111111111111111111", "positions_angstrom": [[5.554, 1.892, 6.01], [6.562, 4.452, 5.502], [10.26, 9.547, 7.447], [0.335, 1.472, 8.566], [4.855, 10.169, 7.374], [3.696, 0.195, 5.034], [7.312, 3.534, 12.062], [0.95, 10.071, 5.12], [0.903, 8.171, 11.68], [6.982, 8.707, 7.475], [5.445, 3.518, 6.304], [2.286, 10.272, 12.065], [6.48, 1.632, 10.307], [2.313, 3.588, 5.938], [0.058, 5.784, 7.713], [3.548, 7.256, 9.437], [1.246, 4.658, 14.795], [0.138, 5.9, 6.098], [1.889, 1.726, 8.169], [3.666, -0.096, 12.92], [4.656, 7.613, 8.279], [2.164, 6.746, 8.771], [4.734, 2.444, 18.617], [6.474, 5.597, 9.931], [2.177, 0.62, 5.494], [10.296, 10.442, 8.776], [7.938, 3.575, 9.306], [1.508, 2.646, 11.686], [8.974, 1.952, 11.021], [8.821, 9.131, 5.416], [3.919, 3.954, 5.846], [5.776, 3.847, 7.894], [0.394, 7.495, 5.748], [2.238, 0.575, 7.102], [6.264, 9.827, 5.234], [6.013, 0.209, 10.826], [7.304, 8.705, 5.862], [2.397, 3.161, 10.494], [0.952, 5.689, 9.067], [10.417, 6.235, 10.218], [9.032, 10.216, 9.77], [3.981, 6.274, 10.589], [3.202, 8.646, 10.254], [3.986, 5.115, 11.724], [7.601, 5.665, 5.944], [6.919, 4.729, 8.698], [8.832, 0.406, 11.221], [4.892, 0.262, 11.978], [7.612, 5.646, 7.566], [2.465, 5.152, 12.372], [9.173, 5.46, 5.497], [9.522, 10.582, 12.693], [2.057, 3.175, 7.485], [10.387, 9.056, 5.904], [1.001, 9.872, 9.72], [5.102, 0.3, 5.89], [1.588, 5.671, 13.554], [5.566, 8.991, 8.24], [1.564, 4.329, 9.663], [1.845, 9.21, 10.872], [7.605, 2.825, 10.693], [7.103, 7.134, 5.407], [3.904, 9.009, 13.72], [1.957, 2.213, 5.071], [10.323, 6.965, 11.625], [1.336, 4.87, 5.588], [5.781, 9.572, 9.738], [0.141, 6.06, 12.938], [1.662, 2.197, 16.27], [8.78, 7.482, 11.884], [2.748, 1.863, 9.514], [7.374, 10.174, 11.68], [6.434, 9.073, 15.858], [8.203, 0.903, 19.977], [10.045, 1.187, 18.181], [1.272, 6.463, 22.118], [7.325, 0.027, 14.604], [6.367, 8.511, 17.898], [8.272, 5.097, 23.594], [10.022, 3.798, 23.223], [4.775, 1.214, 22.121], [4.775, 5.094, 23.59], [10.012, 4.879, 19.472], [6.815, 8.02, 14.24], [2.989, -0.521, 19.505], [8.168, 7.357, 18.181], [6.52, 9.046, 23.22], [6.525, 3.801, 23.221], [1.309, 0.961, 19.971], [6.562, -0.514, 19.422], [6.521, 7.574, 21.828], [-0.063, 3.723, 17.547], [1.271, 1.212, 22.123], [8.337, 8.874, 19.532], [1.271, 7.903, 23.644], [8.27, -0.156, 23.598], [4.694, 7.329, 18.302], [10.083, -0.37, 19.54], [10.02, 9.048, 23.221], [3.023, 2.323, 21.837], [10.022, 2.324, 21.835], [8.269, 7.903, 23.64], [4.776, 2.654, 23.648], [4.781, 3.66, 19.887], [4.778, 8.933, 19.742], [3.033, 8.542, 17.988], [4.773, 6.152, 19.989], [4.769, -0.156, 23.593], [10.022, 7.573, 21.831], [3.022, 7.575, 21.831], [1.899, 9.777, 15.496], [8.272, 6.462, 22.116], [2.977, 4.715, 19.607], [1.13, 3.609, 19.668], [4.771, 6.462, 22.117], [3.023, 3.798, 23.223], [1.3, 8.868, 19.899], [1.273, 5.093, 23.592], [8.388, 3.66, 19.434], [6.561, 4.725, 19.546], [9.855, 8.41, 14.262], [6.29, 3.023, 18.274], [1.34, 7.424, 18.381], [1.268, 6.123, 20.01], [8.273, 2.655, 23.648], [1.246, 7.521, 16.261], [10.02, 5.045, 21.636], [5.05, 5.376, 12.832], [8.272, 1.211, 22.123], [4.779, 1.049, 19.598], [1.272, 2.652, 23.651], [3.015, -0.204, 21.637], [2.453, 0.549, 17.861], [3.022, 5.047, 21.637], [10.018, -0.204, 21.638], [8.215, 8.846, 13.181], [4.772, 7.902, 23.644], [6.519, -0.204, 21.637], [8.101, 2.027, 18.177], [10.457, 9.017, 17.876], [1.269, -0.157, 23.595], [6.524, 5.046, 21.634], [6.525, 2.325, 21.834], [3.021, 9.049, 23.222], [10.482, 8.904, 15.894], [9.993, 6.386, 18.112], [10.01, 0.34, 15.48], [4.532, 1.919, 16.971], [2.453, 6.895, 14.217], [3.874, 3.696, 10.928], [8.46, 8.457, 16.455], [3.107, 2.979, 18.495], [1.258, 2.207, 18.193], [4.525, 9.989, 16.012], [8.251, 6.138, 19.998], [3.276, 0.938, 16.034], [1.051, 1.432, 13.204], [9.042, 5.273, 15.523], [8.708, 1.345, 14.73], [10.166, 3.996, 15.592], [9.794, 2.746, 14.049], [6.55, 6.038, 18.037], [2.982, 6.012, 18.09], [3.343, 1.067, 14.052], [7.0, 5.664, 12.014], [8.389, 2.466, 16.173], [3.156, 8.211, 15.289], [6.99, 0.437, 17.706], [4.7, 7.491, 16.145]]}, "run_times": ["melt and quench of 2 cells with the learned potential PET-MAD, 64 runs (169 atoms): 3,051 to 6,367 s each on 4 vCPUs (AMD EPYC).", "r²SCAN relaxation, 128 runs (169 atoms): 98 to 828 s each on 16 vCPUs (AMD EPYC, Intel Xeon).", "HSE06 single point, 3 runs (169 atoms): 492 to 898 s each on 16 vCPUs (AMD EPYC, Intel Xeon)."]}